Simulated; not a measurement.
{"formula": "SrPdAl2", "space_group": "Cmcm", "property": "relaxed structure and formation energy", "method": {"name": "r²SCAN", "program": "dft", "known_error": "On alloys and other crystals with few anions or none in our tests, it missed measured formation enthalpies by 0.05 eV per atom and volumes by 1.5% on average. Its competing phases and elements may have used one too. Put on one zero, their energies agreed within 0.13 meV per atom in nine of ten, but about one magnetic run in fifty ended in another state."}, "notes": ["A learned potential took the relaxation's first steps, and DFT finished it. No distortion of lower symmetry was looked for, except any that an order of spins or orbitals brings, so the crystal may be unstable against one.", "The hull is built from a list of measured and predicted phases of these elements, in the same method. Most of those were relaxed by a learned potential and then loosely by DFT, which in a few left the potential's cell as it was.", "In our tests the cohesive energies of 22 transition metals missed by 0.4 eV per atom on average, and a compound carries its elements' errors in proportion.", "The states at the Fermi level are averaged over about 0.1 eV.", "Our list of phases has no other structure of this formula, so none was compared."], "values": {"formation_energy_eV_per_atom": -0.665, "energy_above_hull_meV_per_atom": 0, "cohesive_energy_eV_per_atom": 3.93, "band_gap_eV": 0.0, "states_at_fermi_level_per_eV_per_atom": 0.42, "unenhanced_sommerfeld_coefficient_mJ_per_K2_per_mol_of_atoms": 0.98, "density_g_per_cm3": 4.57, "volume_Å3_per_atom": 22.52, "magnetic_order": "none", "dimensions_of_bonding": 3, "is_polar": false, "nearest_neighbours_Å": {"Pd–Al": 2.55, "Sr–Pd": 3.07}, "neighbours": {"Sr": "3 Pd (1 at 3.07 and 2 at 3.38 Å), 10 Al (2 at 3.41, 4 at 3.51 and 4 at 3.64 Å) and 2 Sr at 3.86 Å", "Pd": "6 Al (2 at 2.55 and 4 at 2.59 Å) and 3 Sr (1 at 3.07 and 2 at 3.38 Å)", "Al": "3 Pd (1 at 2.55 and 2 at 2.59 Å), 3 Al at 2.79 Å and 5 Sr (1 at 3.41, 2 at 3.51 and 2 at 3.64 Å)"}, "lowest_mixture_of_other_formulas": [{"formula": "SrPd2Al3", "space_group": "P6/mmm", "share_of_atoms": 0.525, "formation_energy_eV_per_atom": -0.749, "structure_is_by_analogy": true}, {"formula": "Sr2Pd2Al3", "space_group": "C2/m", "share_of_atoms": 0.263, "formation_energy_eV_per_atom": -0.663, "structure_is_from": "Alexandria"}, {"formula": "Sr7Al10", "space_group": "R-3m", "share_of_atoms": 0.212, "formation_energy_eV_per_atom": -0.29, "structure_is_by_analogy": true}], "energy_above_that_mixture_meV_per_atom": -36}, "structure": {"cell": {"a": 4.25, "b": 11.414, "c": 7.428}, "sites": [["Sr", "4c", 0, 0.0457, 0.25], ["Pd", "4c", 0, 0.7764, 0.25], ["Al", "8f", 0, 0.3179, 0.0619]], "relaxed_in": "r²SCAN", "before_relaxation": {"source": "a calculated one from the Alexandria database", "space_group": "Cmcm", "cell": {"a": 4.27, "b": 11.37, "c": 7.472}, "sites": [["Sr", "4c", 0, 0.0475, 0.25], ["Pd", "4c", 0, 0.7774, 0.25], ["Al", "8f", 0, 0.3211, 0.0612]]}}, "notes_on_the_results": {"notes": ["The formation energy is relative to fcc Sr (ferromagnetic in r²SCAN, unlike the real metal; the moments lower it by about 8 meV per atom), fcc Pd (ferromagnetic in r²SCAN, unlike the real metal; the moments lower it by about 10 meV per atom) and fcc Al.", "The relaxed crystal is itself among the listed phases, one built by analogy with a form of SrPdIn₂.", "No moments survive from a start with parallel spins."]}, "run_times": {"relaxation_and_ground_state": ["The learned potential PET-MAD, first guess at the structure, which DFT may not use (8 atoms): 12 s on 4 vCPUs (Intel Xeon).", "r²SCAN single point, 4 runs (8 atoms): from 9 s (192 k-points, light settings) to 17 s (540 k-points) on 4 vCPUs (AMD EPYC), summing to 51 s.", "r²SCAN relaxation (8 atoms, 240 k-points, 6 steps): 12 s on 16 vCPUs (AMD EPYC).", "r²SCAN single point with band energies (8 atoms, 240 k-points, bands at 244 k-points): 13 s on 16 vCPUs (AMD EPYC).", "Together these used 11 vCPU-minutes."]}}